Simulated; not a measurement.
{"formula": "CrZr2S4", "space_group": "C2/m", "property": "plasma frequency and Fermi velocity", "method": {"name": "r²SCAN", "program": "The DFT code and BoltzTraP2 26.3.1", "known_error": "In our tests on 28 metals, its plasma frequencies missed the measured ones by 13% in the median and were mostly too high, most of all in the magnets Fe and FeSn, at 1.7 and 2.6 times the measured."}, "notes": ["BoltzTraP2 interpolated the bands from 218 irreducible k-points. The sums over the Fermi surface are at 300 K, without spin–orbit coupling. The plasma frequency is Drude's, unscreened. All electrons are taken to have one mean free path λ, which isn't calculated. Correlations that make electrons heavier are left out.", "These are the figures of the magnetic order that is given, and can change much with that order.", "The remaining notes are on the crystal's structure and ground state.", "Without a U, r²SCAN can turn an insulating sulfide or selenide with moments into a metal, as r²SCAN did GaV₄S₈ in our tests, though most such metals had no gap in HSE06 either.", "r²SCAN can give a metal moments that are too large, or that the real one lacks, and can choose the wrong order.", "r²SCAN puts the magnetic metals Cr, Fe and Co too low in energy beside many of their compounds, so this crystal's energy above the hull may be too high."], "values": {"plasma_frequency_eV": 2.48, "rms_fermi_velocity_1e5_m_per_s": 4.1, "resistivity_times_mean_free_path_1e-16_ohm_m2": 35.1, "lowest_plasma_frequency_eV": 1.35, "highest_plasma_frequency_eV": 3.07, "resistivity_times_mean_free_path_along_best_axis_1e-16_ohm_m2": 25.2, "resistivity_times_mean_free_path_along_worst_axis_1e-16_ohm_m2": 89.5}, "structure": {"cell": {"a": 13.616, "b": 3.583, "c": 6.215, "beta": 116.79}, "sites": [["Cr", "2a", 0, 0, 0], ["Zr", "4i", 0.2587, 0, 0.2553], ["S", "4i", 0.1198, 0, 0.7989], ["S", "4i", 0.3766, 0, 0.7178]], "relaxed_in": "r²SCAN", "starting_structure": "a calculated one from the Alexandria database"}, "ground_state": {"method": "r²SCAN", "program": "dft", "energy_above_hull_meV_per_atom": 8, "magnetic_order": "antiferromagnetic"}, "notes_on_the_results": {"notes": ["The plasma frequency is 3.07 eV at 3° from c, 2.69 along b and 1.35 at 3° from the normal to the bc plane, with a root mean square of 2.48. On their own k-mesh, these sums have 0.27 states per eV and atom at the Fermi level.", "The resistivity times λ is 25.2 × 10⁻¹⁶ Ω m² at 4° from c, 28.9 along b and 89.5 at 4° from the normal to the bc plane, with a harmonic mean of 35.1."]}, "run_times": {"this_property": ["r²SCAN single point with band energies, 3 runs (14 atoms, 324 k-points, spin-polarised): from 26 s (bands at 218 k-points) to 50 s (bands at 320 k-points) on 16 vCPUs (AMD EPYC), summing to 1.7 min.", "BoltzTraP2, band interpolation and Boltzmann transport, 2 runs (14 atoms, 10 bands): 4 s (86 irreducible k-points) and 4 s (218 irreducible k-points) on 4 vCPUs (Intel Xeon).", "Together these used 28 vCPU-minutes."]}}